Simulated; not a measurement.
{"formula": "Cs3Pm2SmTe6", "space_group": "C2/m", "property": "effective masses", "method": {"name": "r²SCAN+rVV10 without spin–orbit coupling or phonons, as the bare bands' conductivity masses, averaged over each edge's carriers at 300 K", "program": "Our DFT code and BoltzTraP2 26.3.1", "known_error": "We have no test with 4f electrons in the core, and in our tests against HSE06 with spin–orbit coupling, r²SCAN's mean masses were 8% off for the electrons of 12 semiconductors and 13% off for the holes of nine, which were mostly too light."}, "notes": ["A carrier's mass is the harmonic mean over directions.", "The distance to the next band is the least at one k-point, among the states within 0.1 eV of the edge.", "Spin–orbit coupling on its heavy atoms can change the masses markedly.", "Real 4f levels, which are left out, can lie within the gap, and then take the place of a band edge.", "Spin–orbit coupling splits a degenerate valence top, and can make the holes' density-of-states mass lighter.", "Coordinates of k are in the reciprocal axes of the conventional cell.", "The remaining notes are on the crystal's structure and ground state.", "Pm and Sm are calculated as trivalent, with their 4f electrons held in the core, so those moments and levels are left out. Their PAW files are pslibrary's, regenerated with an added f projector that was set by agreement with VASP.", "Sm's empty 4f level may really lie below the conduction band, and narrow the gap.", "The gap in r²SCAN+rVV10 is typically 20 to 30% too narrow, by our tests.", "With spin–orbit coupling a gap in r²SCAN+rVV10 is usually too narrow, so it needn't be nearer the real one than the gap without.", "The ground state's values with spin–orbit coupling are our DFT code's without it, plus the changes that VASP finds in r²SCAN, since our DFT code can't add it with our PAW files that hold 4f electrons in the core."], "caution": "The crystal's structure or ground state is in some doubt; see the notes after the results.", "values": {"electron_mass_mₑ": 0.46, "electron_masses_by_direction_mₑ": {"along b": 0.41, "along a": 0.41, "normal to the ab plane": 0.63}, "electron_density_of_states_mass_mₑ": 1.2, "effective_density_of_conduction_states_at_300_K_per_cm3": 3.3e+19, "conduction_bottom_at": "zone-boundary point k = (0.5, 0.5, −0.5)", "distance_to_the_next_conduction_band_eV": 0.27, "hole_mass_mₑ": 0.54, "hole_masses_by_direction_mₑ": {"along b": 0.39, "along a": 0.39, "normal to the ab plane": 2.5}, "hole_density_of_states_mass_mₑ": 1.1, "effective_density_of_valence_states_at_300_K_per_cm3": 2.9e+19, "valence_top_at": "Γ", "distance_to_the_next_valence_band_eV": 0.0}, "structure": {"cell": {"a": 7.944, "b": 13.759, "c": 9.262, "beta": 106.61}, "sites": [["Cs", "2a", 0, 0, 0], ["Cs", "4g", 0, 0.3328, 0], ["Pm", "4h", 0, 0.1666, 0.5], ["Sm", "2d", 0, 0.5, 0.5], ["Te", "4i", 0.2334, 0, 0.6958], ["Te", "8j", 0.2311, 0.3341, 0.6955]], "relaxed_in": "r²SCAN+rVV10", "starting_structure": "a calculated one from the Alexandria database"}, "ground_state": {"method": "r²SCAN+rVV10", "program": "our DFT code", "energy_above_hull_meV_per_atom": 0, "magnetic_order_without_4f_moments": "none"}, "notes_on_the_results": {"notes": ["Two bands meet at the valence top, to within 5 meV.", "The remaining notes are on the crystal's structure and ground state.", "The ground state's band edges weren't searched for again with spin–orbit coupling, so its gap with that may be too wide."]}, "run_times": {"this_property": ["Our DFT code, r²SCAN+rVV10 single point with band energies, 6 runs (12 atoms, 3×3×3 k-mesh): from 16 s (bands at 38 k-points) to 46 s (bands at 320 k-points) on 16 vCPUs, summing to 3.3 min.", "BoltzTraP2, band interpolation and Boltzmann transport (12 atoms, 6 bands, 777 irreducible k-points): 13 s on 4 vCPUs (Intel Xeon).", "Together these used 54 vCPU-minutes."]}}